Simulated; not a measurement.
{"formula": "AgBi2Se3Cl", "space_group": "P2_1/m", "property": "Seebeck coefficient against doping and temperature", "of": {"carriers": "electrons"}, "method": {"name": "Boltzmann equation at a constant relaxation time, on r²SCAN's bands with spin–orbit coupling and without rVV10", "program": "The DFT code and BoltzTraP2 26.3.1", "known_error": "In our tests on 18 doped crystals with gaps under 1 eV in r²SCAN, it missed 76 measured coefficients by 24 μV/K in the median, and nine in ten by under 100. Our checks add no k-points between the lines that a note describes, so a value can occasionally be off by several times what they show, above all where many bands cross near an edge, as in a supercell."}, "notes": ["Each mass is that of one parabolic band with as many electrons and the same conductivity or Seebeck coefficient. Those are of the electrons alone, and count the undoped crystal's own among them.", "The values without an axis are for grains of all orientations side by side. In so low a symmetry the axes are the conductivity's principal ones, which are found anew at each doping and temperature.", "While one sign of carrier conducts, the coefficient depends on how the relaxation time changes with energy, and not on its length. The second set of values has scattering in proportion to the density of states, which in doped crystals missed measurements by more, nearly always falling short, and sometimes had the wrong sign.", "Doping only moves the Fermi level in the static crystal's bands, which is crude at 10²¹ per cm³. Phonon drag and polarons are left out, and whether the crystal can be so doped or so heated isn't calculated.", "The remaining notes are on the crystal's structure and ground state.", "r²SCAN+rVV10 puts Cu's and Ag's filled d levels too high, so such a compound's gap is typically 0.6 to 1.1 eV too narrow, and can close.", "With spin–orbit coupling a gap in r²SCAN+rVV10 is usually too narrow, so it needn't be nearer the real one than the gap without."], "caution": "Some of these results are doubtful; see the notes after them.", "values": {"net_doping_per_cm3": [1e+18, 1e+19, 1e+20, 1e+21], "seebeck_coefficient_microvolt_per_K": {"300 K": [-394, -209, -107, -23], "600 K": [-305, -340, -184, -54], "900 K": [31, -175, -231, -83]}, "seebeck_coefficient_with_scattering_by_density_of_states_microvolt_per_K": {"300 K": [-329, -143, -9, -8], "600 K": [-386, -234, -71, -31], "900 K": [-232, -247, -128, -45]}, "seebeck_coefficient_by_axis_microvolt_per_K": {"best conducting": {"300 K": [-396, -212, -108, -19], "600 K": [-392, -344, -184, -48], "900 K": [-102, -254, -230, -76]}, "second": {"300 K": [-387, -203, -119, -37], "600 K": [-220, -351, -204, -69], "900 K": [124, -116, -252, -97]}, "third": {"300 K": [-395, -209, -88, -8], "600 K": [-178, -315, -154, -40], "900 K": [184, -38, -198, -75]}}, "conductivity_over_relaxation_time_1e18_per_ohm_m_s": {"300 K": [0.067, 0.65, 5.3, 29], "600 K": [0.081, 0.53, 4.6, 28], "900 K": [0.61, 0.73, 3.9, 27]}, "conductivity_over_relaxation_time_by_axis_1e18_per_ohm_m_s": {"best conducting": {"300 K": [0.12, 1.1, 9.4, 51], "600 K": [0.13, 0.93, 8.2, 48], "900 K": [0.86, 1.2, 6.9, 45]}, "second": {"300 K": [0.047, 0.45, 3.5, 28], "600 K": [0.062, 0.37, 3.4, 27], "900 K": [0.57, 0.62, 3.1, 26]}, "third": {"300 K": [0.038, 0.37, 2.9, 9.1], "600 K": [0.048, 0.28, 2.2, 9.0], "900 K": [0.4, 0.4, 1.7, 8.8]}}, "undoped_seebeck_coefficient_microvolt_per_K": {"300 K": -58, "600 K": 29, "900 K": 60}, "undoped_seebeck_coefficient_with_scattering_by_density_of_states_microvolt_per_K": {"300 K": -808, "600 K": -383, "900 K": -226}, "undoped_seebeck_coefficient_by_axis_microvolt_per_K": {"best conducting": {"300 K": -367, "600 K": -156, "900 K": -76}, "second": {"300 K": 152, "600 K": 177, "900 K": 154}, "third": {"300 K": 268, "600 K": 207, "900 K": 210}}, "undoped_conductivity_over_relaxation_time_1e18_per_ohm_m_s": {"300 K": 0.00012, "600 K": 0.06, "900 K": 0.61}, "undoped_conductivity_over_relaxation_time_by_axis_1e18_per_ohm_m_s": {"best conducting": {"300 K": 0.00017, "600 K": 0.084, "900 K": 0.84}, "second": {"300 K": 0.0001, "600 K": 0.053, "900 K": 0.58}, "third": {"300 K": 9.5e-05, "600 K": 0.042, "900 K": 0.4}}, "undoped_carriers_of_each_sign_per_cm3": {"300 K": 1100000000000000.0, "600 K": 6.1e+17, "900 K": 7.2e+18}, "fermi_level_above_the_conduction_band_bottom_eV": {"300 K": [-0.05, 0.02, 0.13, 0.33], "600 K": [-0.16, -0.05, 0.09, 0.32], "900 K": [-0.18, -0.13, 0.04, 0.31]}, "conductivity_mass_in_electron_masses": {"300 K": [0.42, 0.44, 0.53, 0.96], "600 K": [0.53, 0.54, 0.61, 1.0], "900 K": [0.67, 0.67, 0.72, 1.1]}, "seebeck_mass_in_electron_masses": {"300 K": [0.46, 0.48, 0.84, 0.78], "600 K": [0.7, 0.73, 0.9, 0.91], "900 K": [0.87, 0.88, 0.94, 0.96]}, "highest_power_factor_over_relaxation_time_1e10_W_per_m_K2_s": {"300 K": 8.1, "600 K": 18, "900 K": 26}, "doping_at_that_power_factor_per_cm3": {"300 K": 2e+20, "600 K": 2e+20, "900 K": 3e+20}, "seebeck_coefficient_at_that_power_factor_microvolt_per_K": {"300 K": -88, "600 K": -136, "900 K": -157}, "with_a_coefficient_of_at_least_100_microvolt_per_K": {"highest_power_factor_over_relaxation_time_1e10_W_per_m_K2_s": {"300 K": 7.2}, "doping_at_that_power_factor_per_cm3": {"300 K": 1e+20}, "seebeck_coefficient_at_that_power_factor_microvolt_per_K": {"300 K": -101}}, "gap_of_these_bands_eV": 0.52}, "structure": {"cell": {"a": 8.025, "b": 4.105, "c": 11.145, "beta": 104.13}, "sites": [["Ag", "2e", 0.0488, 0.25, 0.4136], ["Bi", "2e", 0.1912, 0.25, 0.9329], ["Bi", "2e", 0.5334, 0.25, 0.3425], ["Se", "2e", 0.0458, 0.25, 0.151], ["Se", "2e", 0.2024, 0.25, 0.6649], ["Se", "2e", 0.69, 0.25, 0.5884], ["Cl", "2e", 0.5948, 0.25, 0.9021]], "relaxed_in": "r²SCAN+rVV10", "starting_structure": "a measured one from the Crystallography Open Database"}, "ground_state": {"method": "r²SCAN+rVV10", "program": "dft", "energy_above_hull_meV_per_atom": 0, "magnetic_order": "none"}, "notes_on_the_results": {"notes": ["The undoped crystal's own electrons and holes change the coefficient by 10 μV/K or more up to 10¹⁸ per cm³ at 600 K and up to 10¹⁹ at 900 K, and the second set's often at heavier doping and lower temperature too. Those values, of which some even have their sign reversed, hang on the gap, and on giving electrons and holes the same relaxation time. r²SCAN usually makes a gap too narrow. HSE06 gives these bands a gap of 0.81 eV.", "The bands have a gap of 0.52 eV, against a gap of 0.75 eV without spin–orbit coupling.", "Within 0.3 eV of their bottom, the conduction bands have minima at the zone-boundary point k = (0.5, 0, −0.5) (one valley) and at a point near k = (0, 0.19, 0.5) (2 valleys, 0.15 eV higher). Here k is in the reciprocal axes of the conventional cell. Valleys with a barrier of under 15 meV between them count as one. Where two bands cross, the interpolation can make the crossing look like a valley.", "The sums count the calculated bands' states within 1.2 eV of the band edges, with BoltzTraP2's limit on the Fermi function's argument (fd._FD_XMAX) set to 60. For the second set, our script finds the mean squared velocity at each energy in bins of 0.005 meV, on up to eight randomly shifted k-meshes.", "BoltzTraP2 interpolated the bands from 1,351 k-points that symmetry leaves distinct, and misses further points near the edges by about 1 meV. The crystal's lattice planes lie up to 10.8 Å apart, so each k-point near a band edge was put on a line of 12 across the zone, at right angles to those planes. As a check, the sums were repeated with lines of half as many, and with a Fourier series that is smoother from one line to the next, each time with other random shifts. That changes the given tables of Seebeck coefficients and conductivities by 1% or less, with a coefficient's size taken as at least 86 μV/K and at most 500.", "The undoped values hang on the gap, and the coefficient above all on the assumption that electrons and holes have the same relaxation time. At 600 and 900 K the two sets disagree even in its sign, so the bands alone don't settle it. At 300 K they hold only for a perfect crystal, since a real one's defects can outnumber so few carriers.", "The highest power factor is sought among the dopings of 10¹⁷ to 10²¹ per cm³ that give the coefficient the carriers' own sign, and leave the Fermi level within 0.5 eV of the gap. At 300 K its coefficient is under 100 μV/K in size, so the carriers' own conduction of heat would leave a poor thermoelectric."]}, "run_times": {"this_property": ["r²SCAN single point (14 atoms, 30 k-points): 15 s on 4 vCPUs (AMD EPYC).", "r²SCAN single point (14 atoms, 120 k-points): 10 s on 16 vCPUs (AMD EPYC).", "r²SCAN single point with band energies, 2 runs (14 atoms, 70 k-points): 16 s (bands at 79 k-points) and 20 s (bands at 134 k-points) on 16 vCPUs (AMD EPYC).", "r²SCAN single point with band energies, 3 runs (14 atoms, 70 k-points): from 20 s (bands at 5 k-points) to 22 s (bands at 10 k-points) on 4 vCPUs (AMD EPYC), summing to 63 s.", "r²SCAN+SOC single point with band energies, 5 runs (14 atoms, 60 k-points): from 47 s (bands at 133 k-points) to 2.7 min (bands at 120 k-points) on 16 vCPUs, summing to 8.2 min.", "r²SCAN+SOC single point with band energies, 5 runs (14 atoms, 60 k-points, bands at 169 k-points): 1.8 to 3.1 min each on 16 vCPUs (Intel Xeon), summing to 12 min.", "BoltzTraP2, band interpolation and Boltzmann transport, 3 runs (14 atoms, 9 bands): from 11 s to 16 s (both of those: 1,351 irreducible k-points) on 4 vCPUs (AMD EPYC), summing to 42 s.", "BoltzTraP2, band interpolation and search for valleys (14 atoms, 9 bands, 512 irreducible k-points): 4 s on 4 vCPUs (AMD EPYC).", "Together these used 5.8 vCPU-hours."]}}